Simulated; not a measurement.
{"material": "amorphous SiO₂", "defect": "C in place of O", "method": "These results are calculated by density functional theory, in the hybrid HSE06 unless a key names another functional. The film is modelled by 6 periodic cells, with no surface, which were chosen from 12 for a low energy, a wide gap and few dangling bonds. First the learned potential PET-MAD-S 1.6 quenched them from the melt at about 80 K/ps, with springs to keep hot anions from pairing. r²SCAN then aged each by keeping whichever of over 100 local disturbances lowered it, and r²SCAN+rVV10 relaxed it to zero stress. Plain r²SCAN then relaxed its atoms once more. Each site is a random O atom of a cell. The film only relaxes about the defect, and isn't melted or annealed with it, so an impurity that was there during growth may be bonded otherwise. Our plane-wave PAW DFT code relaxed each charge at fixed volume and spin, first in r²SCAN (500 eV) from distorted starts and from the neighbouring charges' structures, and then in HSE06 (450 eV) from the best of those, at the k-point (¼, ¼, ¼), with Γ too for the band edges. Spin–orbit coupling and zero-point motion are left out. Charged cells have Kumagai and Oba's correction, and vertical levels that of Gake et al., both in our own code, with the film's dielectric constants from perturbation theory in r²SCAN, at Γ in one to three of its cells.", "known_error": "In our tests, mostly on vacancies, H and main-group guests in oxides and nitrides, a site's thermodynamic level in HSE06 moved by 0.05 eV in VASP at the same structures (root mean square), by 0.2 in a cell four times as large, and by 0.2 with 60% more starts, which moved a mean of six sites by 0.1. Most hardly moved, and a few by 1 eV or more. Those starts moved HSE06's vertical levels by 0.4 eV, and formation energies in both HSE06 and r²SCAN by 0.2, apart from two sites in Si₃N₄. Where we compared them, HSE06's gaps of such cells lay from about 1.5 eV under measured ones (SiO₂ and AlN) to about 1 over (Nb₂O₅), so whether a level near an edge is in a real film's gap isn't settled.", "check_against_measurements": "In HSE06, eleven vertical levels in amorphous oxides were 0.9 eV from measured absorption, photoemission and detrapping energies (root mean square), which misses our bar of 0.6, though an absorption also has the attraction that these leave out. The error in a change was 1.2 eV, against 2.1 for predicting none. HSE06's thermodynamic levels in two silicate glasses failed against redox potentials in melts: under 80% of pairs were in order, and changes were worse than predicting none. A melt compensates each charge and these cells don't, and the errors follow the defect's charge, by about 1 eV for each unit.", "warnings": ["Some of these results are doubtful; see the notes after them."], "definitions": "A level is the Fermi level at which two relaxed charges are equal in energy, whatever barrier lies between them. A vertical level keeps the atoms of its first charge, and has no attraction between electron and hole. Each method's edges are its own highest filled and lowest empty levels of the same cell with nothing added. They can be tail states, and they and the film's own traps can lie on the miscoordinated atoms that a fast quench leaves. U is the level at which a charge gains an electron less that at which it loses one. It is given only at sites where every carrier is on or beside the defect, so its mean needn't be the difference of the mean levels. A carrier counts as spread if under about half of it lies in a sphere of 15 atoms' volume. So small a cell can't hold a shallow, hydrogen-like state. A state with no unpaired electron is spin-restricted. Each method has its own state of each charge, which is the lowest that it found, except that one with a spread carrier has to be 0.7 eV lower to count, and one with a carrier trapped elsewhere 0.5 eV. Charges that weren't tried can be lower, as the film itself can trap further carriers. A bond is any contact within 0.45 Å of the covalent radii's sum that no third atom bridges at over 80°. Formation energies have the Fermi level at the method's own valence edge, and exchange atoms with graphite and O₂ molecules. They leave out what the glass itself gained, where undoing the defect shows a gain. An atom's spin or share is that in its Voronoi cell.", "charges_tried": ["+2", "+1", "0", "−1", "−2"], "site": "5 of 6", "place_angstrom": [4.84, 10.05, 8.8], "bonds_of_the_O_that_was_there_in_r2scan": "Si at 1.61, Si at 1.62 Å", "the_host_cells_atoms_by_number_of_bonds_in_r2scan": {"O": {"2": 72}, "Si": {"4": 36}}, "structure_before_relaxing_made_from_the_r2scan_host": {"lattice_angstrom": [[11.877, -0.06, -0.297], [-0.068, 11.385, -0.465], [-0.317, -0.476, 11.243]], "positions_angstrom": {"O1": [5.76, 6.25, 10.24], "O2": [6.48, -0.36, 7.38], "O3": [9.84, 4.15, 0.96], "O4": [4.8, 6.81, 7.69], "O5": [5.25, 3.54, -0.12], "O6": [11.4, 9.49, 7.95], "O7": [1.22, 1.02, 10.57], "O8": [0.94, 4.47, 8.99], "O9": [3.06, 2.71, 9.34], "O10": [4.76, 6.53, 3.7], "O11": [6.75, 5.13, 1.15], "O12": [8.39, 1.08, 6.36], "O13": [3.46, 5.29, 9.33], "O14": [11.2, 0.19, 5.59], "O15": [8.43, 9.53, -0.23], "O16": [0.31, 7.93, 6.27], "O17": [10.52, 5.15, 7.31], "O18": [1.69, 4.62, 3.09], "O19": [1.73, 10.85, 5.32], "O20": [11.64, 9.66, 3.37], "O21": [7.74, 4.56, 10.16], "O22": [7.79, 10.16, 4.8], "O23": [3.38, 1.71, 6.04], "O24": [1.14, 8.69, 1.66], "O25": [3.09, -0.08, 7.99], "O26": [7.16, 10.96, 9.42], "O27": [11.54, 10.78, 1.01], "O28": [11.13, 3.67, 3.34], "O29": [5.88, 9.14, 3.41], "O30": [1.48, 3.14, 5.09], "O31": [8.21, 7.13, 0.59], "O32": [2.55, 6.49, 1.58], "O33": [5.38, 1.32, 9.15], "O34": [4.0, 4.14, 4.92], "O35": [0.9, 0.68, 3.74], "O36": [10.39, 8.42, 1.27], "O37": [9.08, 2.22, 2.79], "O38": [0.43, 2.06, 1.6], "O39": [10.5, 5.2, 9.89], "O40": [5.85, 4.47, 8.34], "O41": [8.43, 3.48, 5.41], "O42": [0.14, 6.98, 8.76], "O43": [8.76, 6.06, 5.4], "O44": [2.18, 11.55, 1.0], "O45": [9.72, 10.61, 9.69], "O46": [0.37, 5.49, 5.24], "O47": [2.37, 10.06, 9.78], "O48": [11.27, 2.87, 10.47], "O49": [2.61, 6.65, 6.09], "O50": [4.87, 4.12, 2.52], "O51": [2.78, 4.05, 7.15], "O52": [8.74, 4.79, 3.16], "O53": [9.83, 7.63, 7.18], "O54": [2.08, 3.88, 0.6], "O55": [8.58, 0.67, 0.89], "O56": [3.46, 8.61, 2.96], "O57": [8.94, 10.24, 7.17], "O58": [8.21, 9.15, 2.38], "O59": [2.93, 8.65, 7.65], "O60": [7.23, 0.16, 3.11], "O61": [4.5, 8.36, 5.51], "O62": [6.49, 4.88, 4.53], "O63": [12.04, 5.45, 0.88], "O64": [10.86, 0.6, 8.24], "O65": [10.53, 2.55, 6.63], "O66": [8.22, 3.13, 7.99], "O67": [8.02, 5.79, 7.86], "O68": [1.38, 7.4, 3.87], "O69": [1.12, 1.52, 7.31], "O70": [4.06, 1.26, -0.15], "O71": [6.72, 2.42, 1.75], "Si72": [2.38, 0.64, 6.76], "Si73": [1.17, 6.89, 5.38], "Si74": [8.08, 4.83, 4.62], "Si75": [5.0, 4.93, 3.92], "Si76": [8.91, 2.57, 6.63], "Si77": [0.38, 11.02, 4.43], "Si78": [1.68, 5.13, 1.58], "Si79": [2.34, -0.01, 11.17], "Si80": [4.96, 5.73, 8.9], "Si81": [11.41, 1.22, 6.86], "Si82": [0.97, 2.71, 0.21], "Si83": [2.16, 7.78, 2.51], "Si84": [0.64, 4.23, 4.26], "Si85": [2.52, 4.12, 8.73], "Si86": [3.27, 9.99, 8.44], "Si87": [7.87, 1.35, 2.16], "Si88": [11.62, 9.34, 1.76], "Si89": [11.41, 7.98, 7.39], "Si90": [5.91, 3.77, 1.33], "Si91": [10.19, 10.55, 8.15], "Si92": [8.62, 11.03, -0.79], "Si93": [7.47, 4.44, 8.57], "Si94": [5.99, -0.18, 8.91], "Si95": [4.7, 8.15, 3.91], "Si96": [9.28, 6.15, 6.92], "Si97": [3.75, 7.59, 6.74], "Si98": [-0.37, 5.43, 8.9], "Si99": [9.73, 3.69, 2.53], "Si100": [0.83, 0.6, 2.14], "Si101": [4.27, 1.99, 10.14], "Si102": [7.25, 6.03, -0.09], "Si103": [7.87, 10.96, 6.2], "Si104": [8.8, 8.56, 1.0], "Si105": [10.65, 4.21, 11.17], "Si106": [7.23, 10.04, 3.3], "Si107": [2.95, 3.27, 5.77], "C108": [4.84, 10.05, 8.8]}}, "gap_in_hse06_ev": 7.45, "gap_in_r2scan_ev": 6.3, "levels": [{"charges": "+2/+1", "above_valence_edge_in_hse06_ev": 1.55, "below_conduction_edge_in_hse06_ev": 5.9, "above_valence_edge_in_r2scan_ev": 0.64}, {"charges": "+1/0", "above_valence_edge_in_hse06_ev": 2.93, "below_conduction_edge_in_hse06_ev": 4.52, "above_valence_edge_in_r2scan_ev": 1.81}, {"charges": "0/−1", "above_valence_edge_in_hse06_ev": 5.04, "below_conduction_edge_in_hse06_ev": 2.41, "above_valence_edge_in_r2scan_ev": 4.17}, {"charges": "−1/−2", "above_valence_edge_in_hse06_ev": 6.44, "below_conduction_edge_in_hse06_ev": 1.01, "above_valence_edge_in_r2scan_ev": 5.62}], "vertical_levels": [{"from_charge": "+2", "to_charge": "+1", "above_valence_edge_in_hse06_ev": 3.09, "below_conduction_edge_in_hse06_ev": 4.36}, {"from_charge": "+1", "to_charge": "+2", "above_valence_edge_in_hse06_ev": 0.07, "below_conduction_edge_in_hse06_ev": 7.38}, {"from_charge": "+1", "to_charge": "0", "above_valence_edge_in_hse06_ev": 5.27, "below_conduction_edge_in_hse06_ev": 2.18}, {"from_charge": "0", "to_charge": "+1", "above_valence_edge_in_hse06_ev": 0.15, "below_conduction_edge_in_hse06_ev": 7.3}, {"from_charge": "0", "to_charge": "−1", "above_valence_edge_in_hse06_ev": 6.39, "below_conduction_edge_in_hse06_ev": 1.06}, {"from_charge": "−1", "to_charge": "0", "above_valence_edge_in_hse06_ev": 3.72, "below_conduction_edge_in_hse06_ev": 3.73}, {"from_charge": "−1", "to_charge": "−2", "above_valence_edge_in_hse06_ev": 8.3, "below_conduction_edge_in_hse06_ev": -0.85, "notes_on_hse06": ["Here it lies within the conduction band."]}, {"from_charge": "−2", "to_charge": "−1", "above_valence_edge_in_hse06_ev": 5.04, "below_conduction_edge_in_hse06_ev": 2.41}], "u_by_charge_in_hse06_ev": {"+1": 1.39, "0": 2.11, "−1": 1.4}, "states_in_hse06": [{"charge": "+2", "unpaired_electrons": 0, "carriers": "on or beside the defect", "lowest_of_the_charges_tried_at_fermi_levels": "below 1.55 eV", "formation_energy_in_r2scan_ev": 5.94, "correction_included_in_hse06_ev": 1.69, "bonds_of_the_added_C": "O at 1.24, Si at 1.90, Si at 1.95 Å", "new_bonds_between_anions": ["O26–C108 at 1.24 Å"], "unpaired_electrons_tried_in_either_method": [0, 2], "starts": {"HSE06": 1, "r²SCAN": 15}, "largest_force_ev_per_angstrom": 0.022, "relaxed_positions_of_atoms_that_moved_over_0.15_angstrom": {"O2": [6.33, 0.11, 6.99], "O6": [11.09, 9.48, 7.96], "O8": [0.9, 4.64, 8.96], "O9": [2.91, 2.87, 9.4], "O10": [4.9, 6.54, 3.85], "O12": [8.58, 1.17, 6.27], "O14": [11.41, 0.22, 5.61], "O15": [8.47, 9.58, -0.05], "O19": [1.91, 10.81, 5.41], "O20": [11.79, 9.67, 3.41], "O22": [7.69, 10.36, 4.62], "O25": [3.68, -0.1, 7.92], "O26": [6.28, 9.93, 9.67], "O27": [11.73, 10.75, 1.02], "O28": [11.05, 3.56, 3.38], "O33": [5.27, 1.82, 8.91], "O35": [1.17, 0.61, 3.76], "O37": [9.07, 2.05, 2.41], "O41": [8.68, 3.52, 5.4], "O42": [-0.06, 7.06, 8.8], "O43": [8.69, 6.06, 5.26], "O44": [2.39, 11.61, 0.98], "O45": [9.08, 10.7, 9.41], "O50": [4.78, 4.27, 2.52], "O52": [8.65, 4.6, 3.07], "O53": [9.69, 7.65, 7.01], "O55": [7.83, 0.8, 0.41], "O57": [8.64, 10.27, 7.01], "O59": [3.14, 8.66, 7.71], "O60": [7.17, 0.09, 2.82], "O62": [6.49, 4.66, 4.56], "O64": [10.71, 0.54, 8.2], "O65": [10.73, 2.55, 6.73], "O69": [1.25, 1.26, 7.58], "O70": [4.19, 1.26, -0.43], "O71": [6.59, 2.56, 1.85], "Si76": [9.1, 2.64, 6.65], "Si77": [0.56, 11.0, 4.45], "Si81": [11.51, 1.15, 6.94], "Si85": [2.45, 4.28, 8.72], "Si86": [3.52, 9.89, 8.59], "Si87": [7.67, 1.38, 1.94], "Si89": [11.24, 8.0, 7.36], "Si90": [5.85, 3.91, 1.37], "Si91": [9.88, 10.55, 8.01], "Si92": [8.21, 10.9, -0.84], "Si94": [5.36, 0.43, 8.17], "Si96": [9.19, 6.15, 6.79], "Si99": [9.72, 3.56, 2.44], "Si100": [1.01, 0.57, 2.16], "Si101": [4.2, 2.23, 10.1], "Si103": [7.8, 11.16, 5.97], "Si106": [7.17, 10.04, 3.15], "C108": [5.38, 10.38, 8.95]}}, {"charge": "+1", "unpaired_electrons": 1, "carriers": "on or beside the defect", "lowest_of_the_charges_tried_at_fermi_levels": "above 1.55 eV and below 2.93 eV", "formation_energy_in_r2scan_ev": 6.58, "correction_included_in_hse06_ev": 0.42, "bonds_of_the_added_C": "O at 1.33, Si at 1.82, Si at 1.84 Å", "new_bonds_between_anions": ["O26–C108 at 1.33 Å"], "atoms_with_most_spin": [{"atom": "C108", "spin": 0.64}, {"atom": "O26", "spin": 0.16, "from_the_added_atom_angstrom": 1.3, "bonds": "C at 1.33, Si at 1.68 Å"}], "unpaired_electrons_tried_in_either_method": [1, 3], "starts": {"HSE06": 1, "r²SCAN": 17}, "largest_force_ev_per_angstrom": 0.035, "relaxed_positions_of_atoms_that_moved_over_0.15_angstrom": {"O2": [6.38, 0.27, 6.99], "O5": [5.19, 3.73, -0.1], "O6": [11.09, 9.49, 7.94], "O8": [0.9, 4.64, 8.94], "O9": [2.91, 2.87, 9.42], "O10": [4.92, 6.54, 3.86], "O12": [8.66, 1.19, 6.22], "O14": [11.43, 0.23, 5.62], "O15": [8.57, 9.65, 0.03], "O18": [1.56, 4.52, 3.12], "O19": [1.93, 10.8, 5.42], "O20": [11.82, 9.65, 3.45], "O22": [7.64, 10.41, 4.63], "O25": [3.7, -0.12, 7.92], "O26": [6.44, 9.8, 9.59], "O27": [11.69, 10.72, 1.06], "O28": [11.04, 3.53, 3.37], "O32": [2.59, 6.37, 1.68], "O33": [5.26, 1.77, 8.96], "O35": [1.17, 0.6, 3.76], "O36": [10.43, 8.41, 1.46], "O37": [9.06, 2.03, 2.38], "O41": [8.72, 3.56, 5.43], "O42": [-0.08, 7.06, 8.8], "O43": [8.69, 6.08, 5.24], "O44": [2.35, 11.55, 0.98], "O45": [9.09, 10.67, 9.42], "O47": [2.59, 10.11, 9.77], "O50": [4.81, 4.28, 2.51], "O52": [8.66, 4.58, 3.07], "O53": [9.68, 7.65, 7.02], "O55": [7.82, 0.79, 0.36], "O57": [8.65, 10.3, 6.98], "O58": [8.15, 9.0, 2.48], "O59": [3.12, 8.65, 7.74], "O60": [7.16, 0.08, 2.78], "O62": [6.5, 4.64, 4.57], "O64": [10.72, 0.55, 8.21], "O65": [10.78, 2.56, 6.75], "O69": [1.27, 1.25, 7.6], "O70": [4.15, 1.37, -0.26], "O71": [6.6, 2.56, 1.81], "Si72": [2.55, 0.59, 6.84], "Si76": [9.15, 2.65, 6.65], "Si77": [0.59, 11.0, 4.47], "Si81": [11.54, 1.14, 6.97], "Si85": [2.46, 4.26, 8.71], "Si86": [3.66, 9.86, 8.61], "Si87": [7.66, 1.35, 1.88], "Si89": [11.22, 8.0, 7.35], "Si90": [5.87, 3.92, 1.35], "Si91": [9.87, 10.56, 8.02], "Si92": [8.14, 10.84, -0.91], "Si94": [5.41, 0.36, 8.24], "Si96": [9.19, 6.15, 6.78], "Si99": [9.71, 3.53, 2.43], "Si100": [0.99, 0.53, 2.17], "Si101": [4.2, 2.23, 10.14], "Si103": [7.8, 11.22, 5.97], "Si106": [7.14, 10.05, 3.15], "C108": [5.43, 10.29, 8.87]}}, {"charge": "0", "unpaired_electrons": 2, "carriers": "on or beside the defect", "lowest_of_the_charges_tried_at_fermi_levels": "above 2.93 eV and below 5.04 eV", "formation_energy_in_r2scan_ev": 8.39, "bonds_of_the_added_C": "Si at 1.79, Si at 1.80 Å", "atoms_with_most_spin": [{"atom": "C108", "spin": 1.7}], "unpaired_electrons_tried_in_either_method": [0, 2], "starts": {"HSE06": 1, "r²SCAN": 17}, "largest_force_ev_per_angstrom": 0.023, "relaxed_positions_of_atoms_that_moved_over_0.15_angstrom": {"O26": [7.33, 11.21, 9.42], "Si94": [6.12, -0.06, 8.93]}}, {"charge": "−1", "unpaired_electrons": 1, "carriers": "on or beside the defect", "lowest_of_the_charges_tried_at_fermi_levels": "above 5.04 eV and below 6.44 eV", "formation_energy_in_r2scan_ev": 12.56, "correction_included_in_hse06_ev": 0.43, "bonds_of_the_added_C": "Si at 1.75, Si at 1.76 Å", "atoms_with_most_spin": [{"atom": "C108", "spin": 0.78}], "other_minima": [{"uncorrected_energy_over_this_in_hse06_ev": 0.19, "unpaired_electrons": 1}], "unpaired_electrons_tried_in_either_method": [1], "starts": {"HSE06": 2, "r²SCAN": 18}, "largest_force_ev_per_angstrom": 0.023, "relaxed_positions_of_atoms_that_moved_over_0.15_angstrom": {"O26": [7.36, 11.27, 9.36], "C108": [5.0, 9.78, 9.05]}}, {"charge": "−2", "unpaired_electrons": 0, "lowest_of_the_charges_tried_at_fermi_levels": "above 6.44 eV", "formation_energy_in_r2scan_ev": 18.18, "correction_included_in_hse06_ev": 1.6, "bonds_of_the_added_C": "Si at 1.72, Si at 1.73, Si at 1.93 Å", "unpaired_electrons_tried_in_either_method": [0], "starts": {"HSE06": 1, "r²SCAN": 8}, "largest_force_ev_per_angstrom": 0.035, "relaxed_positions_of_atoms_that_moved_over_0.15_angstrom": {"O5": [5.34, 3.35, -0.12], "O23": [3.35, 1.7, 6.22], "O25": [2.57, -0.03, 8.27], "O26": [6.96, 10.68, 9.29], "O33": [5.21, 0.99, 9.13], "O35": [0.78, 0.77, 3.79], "O37": [9.2, 2.15, 2.65], "O44": [2.14, 11.63, 1.12], "O45": [9.56, 10.59, 9.61], "O46": [0.57, 5.5, 5.32], "O47": [2.22, 10.0, 9.97], "O49": [2.76, 6.95, 6.04], "O55": [8.37, 0.72, 0.7], "O59": [2.3, 8.63, 7.67], "O61": [4.56, 8.54, 5.54], "O66": [8.09, 3.07, 7.94], "O69": [0.98, 1.67, 7.24], "O71": [6.75, 2.46, 1.9], "Si72": [2.24, 0.69, 6.89], "Si73": [1.31, 6.97, 5.42], "Si86": [2.95, 9.89, 8.47], "Si92": [8.43, 10.97, -0.91], "Si94": [5.76, -0.57, 8.7], "Si97": [3.84, 8.11, 7.03], "Si101": [4.27, 1.82, 10.13], "C108": [4.59, 9.48, 8.17]}}], "notes_on_the_results": {"warnings": ["HSE06 often shares a hole between two O in silica, as at five of our six sites of Al there, where spin resonance finds it on one."]}}